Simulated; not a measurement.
{"formula": "Y2O2Te", "space_group": "Fddd", "property": "Bader charges", "method": {"name": "r²SCAN, with Bader's analysis of the density", "program": "our DFT code", "known_error": "In our tests on over 100 crystals, our DFT code's and VASP's mean charges of an element differed by 0.01 e in the median, and by about 0.3 e at most, in perchlorates, where our DFT code's match a calculation with all the electrons."}, "notes": ["A Bader charge is not an oxidation state: in a salt it's usually smaller, and in an alloy it also counts how the atoms share the space.", "Our own script averages the atoms' charges, and gives any maximum of the density on a bond between two like atoms of a non-metal or metalloid to those atoms.", "The values leave out spin–orbit coupling.", "The remaining notes are on the crystal's structure and ground state.", "The gap in r²SCAN is typically 20 to 30% too narrow, by our tests.", "With spin–orbit coupling a gap in r²SCAN is usually too narrow, so it needn't be nearer the real one than the gap without."], "caution": "The crystal's structure or ground state is in some doubt; see the notes after the results.", "structure": {"origin_choice": 2, "cell": {"a": 7.129, "b": 10.046, "c": 10.552}, "sites": [["Y", "16f", 0.125, 0.4454, 0.125], ["O", "16g", 0.125, 0.125, 0.4929], ["Te", "8a", 0.125, 0.125, 0.125]], "relaxed_in": "r²SCAN", "starting_structure": "a calculated one from the Alexandria database"}, "values": {"mean_charges_e": {"Y": 2.13, "O": -1.47, "Te": -1.32}, "mean_basin_volumes_Å3": {"Y": 13.7, "O": 14.0, "Te": 39.1}}, "ground_state": {"method": "r²SCAN", "program": "our DFT code", "energy_above_hull_meV_per_atom": 71, "magnetic_order": "none"}, "notes_on_the_results": {"notes": ["The remaining notes are on the crystal's structure and ground state.", "The crystal lies 71 meV per atom above another structure of this formula, one from the Materials Project in space group I4/mmm."]}, "run_times": {"this_property": ["Our DFT code, r²SCAN single point with Bader charges (10 atoms, 6×6×6 k-mesh): 16 s on 4 vCPUs (AMD EPYC)."]}}